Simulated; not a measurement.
{"formula": "AgSbF6", "space_group": "R-3", "property": "lattice thermal conductivity", "of": {"temperature_K": 600}, "method": {"name": "the phonons' Boltzmann equation with three-phonon, four-phonon and isotope scattering, and wave-like tunnelling between branches, on forces from r²SCAN", "program": "The DFT code, phono3py 4.13 and FourPhonon 1.3, with our own scripts for the force constants", "known_error": "In our tests near 300 K, some in PBEsol, crystals that were too anharmonic for this method or had imaginary modes came out at 0.3 to 4 times the measured value."}, "notes": ["The crystal is taken as perfectly ordered, and any mixing of its elements on one kind of site, as in a solid solution, would usually lower the conductivity, and greatly if their masses differ widely.", "Wavevectors q are in the reciprocal axes of the conventional cell.", "The values leave out spin–orbit coupling.", "The remaining notes are on the crystal's structure and ground state.", "r²SCAN puts Cu's and Ag's filled d levels too high, so such a compound's gap is typically 1 to 2 eV too narrow, and can close."], "caution": "Some of these results are doubtful; see the notes after them.", "values": {"conductivity_W_per_m_K": null}, "structure": {"cell": {"a": 5.275, "c": 15.747}, "sites": [["Ag", "3a", 0, 0, 0], ["Sb", "3b", 0, 0, 0.5], ["F", "18f", -0.0118, 0.2867, 0.5701]], "relaxed_in": "r²SCAN", "starting_structure": "a calculated one from the Alexandria database"}, "ground_state": {"method": "r²SCAN", "program": "dft", "energy_above_hull_meV_per_atom": 0, "magnetic_order": "none"}, "notes_on_the_results": {"notes": ["The conductivity isn't settled, since at 600 K the calculated widths of its phonons are on average 56.0% of their frequencies, counting none as over 100%, and we trust this perturbation theory only up to 8%. Without four-phonon scattering, whose calculated rates are unsure once they are so high, the mean width would be 18.6%. The fitted force constants give no imaginary phonon.", "The solution itself came to 1.32 W/(m K), as a mean over directions. That and the figures below may be far off, and count as no values. In our tests, crystals that were too anharmonic mostly came out at 0.4 to 0.9 times their measured conductivities, but CuI at 4 times. The force constants were fitted to the forces in 170 randomly displaced supercells, with Born charges found by perturbation theory with r²SCAN.", "By direction, the solution came to 1.32 W/(m K) in the plane of a and b, and 1.32 along c.", "The heat capacity is 2.49 MJ/(m³ K). In displacements as large as classical thermal motion's, the cubic forces are 27% of the harmonic ones. The strongest bonds set that figure, which says little of a loosely held atom. Over all the modes, most of which carry little heat, the phonons' widths are on average 56.0% of their frequencies, and would be 18.6% without four-phonon scattering. Four-phonon collisions make 71% of the scattering of those that carry the heat.", "Half of the heat is carried by phonons below 20 cm⁻¹, and nine tenths below 285, in a spectrum that reaches 677 and whose widest gap runs from 298 to 542. Half is carried by free paths of over 0.40 nm, in modes that hold 0.85% of the heat capacity. Half is carried by phonons that are faster than 1.7 km/s, and half by those that live longer than 0.22 ps. These medians follow whichever modes still carry the heat, so more scattering can raise them.", "By frequency, in steps of 100 cm⁻¹ from zero, the shares of the heat are 76, 7, 9, 0, 0 and 3%, with 5% above 600. By branch, counted from the lowest at each wavevector, the first 6 carry 30, 23, 13, 3, 2 and 2%, and the other 18 together 26%.", "These are the 8 modes with the largest shares of the heat on this mesh of 1,089 wavevectors, each with its number of equivalent wavevectors, its frequency, speed and lifetime, and their joint share: branch 1 at q = (1/11, 0, 0), ×6, 6 cm⁻¹, 2.2 km/s, 2.0 ps, 7.2%; branch 3 at q = (1/11, 0, 0), ×6, 15 cm⁻¹, 2.6 km/s, 1.2 ps, 6.5%; branch 2 at q = (1/11, 0, 0), ×6, 11 cm⁻¹, 2.5 km/s, 1.3 ps, 6.5%; branch 1 at q = (1/11, 0, 1/3), ×6, 5 cm⁻¹, 2.3 km/s, 1.1 ps, 4.0%; branch 2 at q = (0, 1/11, 1/3), ×6, 8 cm⁻¹, 1.9 km/s, 1.00 ps, 2.5%; branch 2 at q = (2/11, 0, 0), ×6, 21 cm⁻¹, 2.4 km/s, 0.47 ps, 1.5%; branch 1 at q = (2/11, −1/11, 1/3), ×6, 15 cm⁻¹, 2.4 km/s, 0.42 ps, 1.4%; branch 2 at q = (2/11, −1/11, 1/3), ×6, 18 cm⁻¹, 2.5 km/s, 0.38 ps, 1.3%. The modes nearest Γ also stand for the longer waves that the mesh misses, so their shares, and those of the lowest frequencies, depend on the mesh. The four-phonon rates are sampled at random, so the lifetime and share of a mode that is scattered mostly that way can be far off.", "It would be 18% higher without four-phonon scattering, the same with one isotope of each element, and the same by relaxation times. Tunnelling between modes gives 97% of it, or 1.3 W/(m K), which is left out of the shares of the heat above. In grains of 100 nm, whose walls scatter every phonon, it is 1.32 W/(m K), or 100% as much. That includes 1.3 W/(m K) of tunnelling, which was calculated again with the walls' scattering added to the modes' widths. Of the heat in those grains, tunnelling aside, half is carried below 21 cm⁻¹ and nine tenths below 286, and the lowest three branches carry 66%. Tunnelling isn't calculated again for the mean values without four-phonon scattering and with one isotope of each element, but is held at 1.3 W/(m K).", "By the fitted force constants, the lowest optical mode at Γ is 76 cm⁻¹, with 100% of its kinetic energy on F; and the lowest mode of the waves that double the cell, at q = (0, 1/2, 1), is 17 cm⁻¹, moving the atoms mostly perpendicular to c, with 38% of its kinetic energy on Ag, 33% on Sb and 29% on F. Under 40 cm⁻¹ the fit can be off by tens of cm⁻¹, and can hide a weak instability. A mode can be low because its atoms are heavy, so these shares needn't show which atom is held most loosely.", "At 600 K its phonons are strongly damped. Heat then also shifts their frequencies, which is left out, and can change the value by a third or more.", "In its harmonic spectrum, by frozen waves, a mode at Γ or on the zone's boundary is too soft, beside the calculation's noise, to be sure of its frequency or that it's real."]}, "run_times": {"this_property": ["Drawing of randomly displaced supercells: 1 s on 4 vCPUs (AMD EPYC).", "r²SCAN single point, 172 runs: from 8 s (24 atoms, 2×2×2 k-mesh) to 34 s (40 atoms, 2×2×2 k-mesh) on 4 vCPUs (Intel Xeon), summing to 54 min.", "r²SCAN single point, 2 runs (40 atoms, 12 k-points): 13 to 25 s each on 16 vCPUs (Intel Xeon).", "r²SCAN DFPT permittivity and Born charges with their ground state (8 atoms, 5×5×5 k-mesh, further k-points of its own for the field's response): 21 s on 16 vCPUs (Intel Xeon).", "phono3py and FourPhonon, phonon Boltzmann transport with three-phonon scattering and randomly sampled four-phonon processes, after a fit of force constants to given forces (8 atoms, 1,089 three-phonon q-points): 2.8 min on 16 vCPUs (AMD EPYC).", "Together these used 4.6 vCPU-hours."]}}